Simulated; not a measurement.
{"formula": "Hg6As2Br2Cl", "space_group": "P-1", "property": "plasma frequency and Fermi velocity", "method": {"name": "r²SCAN+rVV10", "program": "The DFT code and BoltzTraP2 26.3.1", "known_error": "In our tests on 28 metals, its plasma frequencies missed the measured ones by 13% in the median and were mostly too high, most of all in the magnets Fe and FeSn, at 1.7 and 2.6 times the measured."}, "notes": ["BoltzTraP2 interpolated the bands from 991 irreducible k-points. The sums over the Fermi surface are at 300 K, without spin–orbit coupling. The plasma frequency is Drude's, unscreened. All electrons are taken to have one mean free path λ, which isn't calculated. Correlations that make electrons heavier are left out."], "caution": "Some of these results are doubtful; see the notes after them.", "structure": {"cell": {"a": 4.59, "b": 8.295, "c": 9.182, "alpha": 119.37, "beta": 91.45, "gamma": 98.1}, "sites": [["Hg", "2i", 0.2273, 0.6178, 0.3869], ["Hg", "2i", 0.2241, 0.2641, 0.3522], ["Hg", "2i", 0.7461, 0.7882, 0.1471], ["As", "2i", 0.1574, 0.9428, 0.3842], ["Br", "2i", 0.324, 0.6202, 0.905], ["Cl", "1a", 0, 0, 0]], "relaxed_in": "r²SCAN+rVV10", "starting_structure": "a calculated one from the Alexandria database"}, "values": {"plasma_frequency_eV": 3.8, "rms_fermi_velocity_1e5_m_per_s": 11.8, "resistivity_times_mean_free_path_1e-16_ohm_m2": 43.6, "lowest_plasma_frequency_eV": 0.63, "highest_plasma_frequency_eV": 6.4, "resistivity_times_mean_free_path_along_best_axis_1e-16_ohm_m2": 15.8, "resistivity_times_mean_free_path_along_worst_axis_1e-16_ohm_m2": 806}, "ground_state": {"method": "r²SCAN+rVV10", "program": "dft", "energy_above_hull_meV_per_atom": 95, "magnetic_order": "none"}, "notes_on_the_results": {"notes": ["The plasma frequency is 6.40 eV along b, 1.45 at 5° from the normal to the bc plane and 0.63 normal to the ab plane, with a root mean square of 3.80. On their own k-mesh, these sums have 0.11 states per eV and atom at the Fermi level.", "The resistivity times λ is 15.8 × 10⁻¹⁶ Ω m² along b, 230 at 4° from the normal to the bc plane and 806 at 3° from the normal to the ab plane, with a harmonic mean of 43.6.", "Its free electrons move almost only along one direction. Such a metal often opens a gap by a Peierls distortion, which needs a larger cell or less symmetry than the relaxation allows.", "The remaining notes are on the crystal's structure and ground state.", "The crystal's relaxation moved far from the starting structure."]}, "run_times": {"this_property": ["r²SCAN+rVV10 single point with band energies, 5 runs (11 atoms, 180 k-points): from 13 s (bands at 388 k-points) to 66 s (bands at 991 k-points) on 16 vCPUs, summing to 2.1 min.", "BoltzTraP2, band interpolation and Boltzmann transport, 3 runs (11 atoms): from 2 s (2 bands, 136 irreducible k-points) to 4 s (3 bands, 991 irreducible k-points) on 4 vCPUs (AMD EPYC), summing to 8 s.", "Together these used 35 vCPU-minutes."]}}